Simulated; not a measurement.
{"material": "amorphous SiO₂/largely crystalline HfO₂ with an oxide layer of 75% Li and 25% Al", "family": "dipole layers between amorphous silica and largely crystalline hafnia", "design": {"dopant": "Al", "codopant": "Li", "share": 75}, "added_cations_1e14_per_cm2": {"Al": 1.81, "Li": 5.44}, "method": "Learned potentials made this structure. NEP89 quenched the two films, and PET-MAD relaxed them, and then, with every mass set to 25 u, melted the middle of the stack at 5000 K, held it at 3200 K for 4.5 ps, cooled it to 1400 K in 9 ps and then to 100 K, and relaxed it. r²SCAN at 500 eV (PAW, Γ point, dipole correction) then relaxed it for up to 12 steps, towards 0.12 eV/Å. Atoms tagged 0 stayed where the potentials put them, and those tagged 2 moved as one body. The undoped stacks' and crystalline oxides' values were calculated beforehand in the DFT code, with the same PAW files. A threshold shift is the vacuum step of a blank, which is the same stack with a layer of HfO₂, less this stack's.", "check_against_measurements": "This method missed its check: for six elements, differences between mean shifts were 0.32 V off, where 0.25 was allowed and predicting no change gives 0.44. That supports a large change's direction, and not its size. The other quantities are unchecked. Measured with Al alone, in other stacks: +40 mV for each 10¹⁴/cm² (Suarez-Segovia et al., IEEE Electron Device Letters), and +0.12 V for 0.56 nm of its oxide (Zheng et al., IEEE Transactions on Electron Devices, 2022). No measured shift was compared for Li.", "limits": "There is no silicon channel, gate metal or fixed charge, and the layer was put at the interface by hand. The potentials have no explicit long-range electrostatics. PET-MAD's energies favour large dipoles more than r²SCAN's do, so it probably exaggerates differences between layers. The slab's free faces can set its gap. The melt's height is fixed by an assumed volume for each oxide, which the added thickness mostly repeats.", "note": "This is one small glass. Its step scatters from glass to glass by 0.6 to 1.2 V, depending on the layer, so only the mean of many is a prediction. A state's shares are as the DFT code divides it among the atoms, and another division would give other shares.", "zero_of_the_shifts": "The blank only adds HfO₂ to HfO₂, which should shift nothing, yet its vacuum step lies 0.26 ± 0.05 V from that of the stack with no layer, for an unknown cause. So the zero of these shifts is unsure by about that much, and those from the blank were mostly more negative than the measured ones.", "threshold_shift_of_all_cells_V": {"mean": -0.633, "standard_error": 0.081, "cells": 126, "mean_from_the_stack_with_no_layer": -0.372}, "r2SCAN": {"vacuum_step_hafnia_less_silica_eV": -0.366, "slab_gap_eV": 4.471, "highest_filled_state_shares": {"Si": 0.0, "O": 0.94, "Hf": 0.03, "Li": 0.03, "Al": 0.0}, "lowest_empty_state_shares": {"Si": 0.0, "O": 0.38, "Hf": 0.62, "Li": 0.0, "Al": 0.0}, "threshold_shift_V": -1.162, "largest_force_left_eV_per_angstrom": 0.208, "dopants": {"Al": {"effective_coordination_number": 4.32, "oxygen_bond_angstrom": 1.795, "share_of_its_oxygens_on_Si": 0.67, "share_of_its_oxygens_on_Hf": 0.56}, "Li": {"effective_coordination_number": 3.05, "oxygen_bond_angstrom": 2.017, "share_of_its_oxygens_on_Si": 0.31, "share_of_its_oxygens_on_Hf": 0.81}}, "Si_O_Si_bridges": 43, "oxygens_on_one_Si": 10, "O_O_bonds": 0}, "structure_from_the_learned_potentials": {"cell_angstrom": [10.5, 10.5, 28.0], "elements": "Si O O O O O O O O O Si O Si O O Si Si Si O O O O Si O O O O O Si O O Si O O O Si Si O O O O O O O O Si O Si O O Si Si Si O Si Si Si Si O O Si O O Si O O O Si O O Si O O O Hf Hf Hf O O Hf Hf O O O O Hf O O O Hf O O Hf O O O Hf O O Hf Hf Hf O Hf O O O O Hf O Hf O O O Hf Hf O O O O Hf O Hf O Hf O O O O Hf O O O O O O O Hf O O O O Hf Hf O Li Li O Al Li Al Li O Li O O O Li", "tags": "10111111100010110000100100100100111111000100100010111111100011001100011121121111111122221112121212122121122122222111212221212212122211211121122211111111111111", "positions_angstrom": [[6.926, 4.346, 11.738], [1.604, 3.578, 8.783], [9.135, 1.423, 9.894], [10.228, 3.38, 10.9], [8.148, 5.378, 12.035], [8.053, 9.599, 9.875], [7.582, 10.402, 12.336], [3.316, 4.991, 13.471], [5.585, 9.485, 10.782], [5.848, 6.997, 9.146], [1.526, 3.075, 7.25], [8.261, 9.441, 5.519], [9.062, 2.271, 11.262], [1.726, 1.472, 7.185], [9.871, 7.296, 11.907], [0.703, 7.976, 11.388], [8.939, 3.014, 6.165], [4.393, 4.19, 7.192], [9.164, 0.213, 7.642], [5.529, 4.785, 6.134], [4.356, 1.25, 10.35], [5.599, 0.946, 6.348], [9.341, 0.075, 6.025], [4.434, 0.103, 15.236], [7.541, 5.536, 7.704], [2.897, 3.779, 6.587], [1.718, 7.955, 12.623], [0.413, 10.182, 5.763], [8.28, 0.438, 8.963], [0.858, 9.411, 14.657], [4.138, 5.215, 8.425], [7.196, 8.347, 6.151], [1.79, 4.744, 11.218], [6.153, 4.775, 10.364], [0.561, 9.552, 10.779], [5.057, 1.293, 14.35], [1.646, 9.072, 9.562], [2.927, 7.721, 14.936], [1.435, 9.415, 8.003], [3.192, 10.084, 6.114], [8.231, 4.339, 5.462], [4.699, 2.763, 15.119], [5.116, 2.912, 7.888], [6.744, 0.899, 8.678], [8.506, 6.7, 9.775], [7.1, 5.345, 6.144], [7.702, 2.66, 7.189], [7.386, 6.855, 8.647], [3.025, 9.515, 10.246], [7.171, 6.848, 5.464], [1.265, 3.432, 10.404], [5.004, 5.739, 9.723], [3.633, 2.015, 11.549], [7.606, 2.921, 11.422], [4.454, 10.198, 9.931], [8.436, 6.806, 11.381], [7.145, 9.397, 11.227], [1.708, 10.411, 6.746], [7.702, 8.119, 7.681], [9.097, 1.572, 5.374], [1.494, 8.0, 14.244], [0.881, 0.64, 16.836], [4.488, 10.1, 8.344], [6.295, 1.896, 7.486], [1.364, 7.496, 9.957], [4.084, 1.392, 12.973], [5.653, 8.899, 6.169], [4.717, 10.113, 6.734], [10.487, 3.394, 6.676], [1.994, 2.089, 11.153], [3.271, 4.941, 11.835], [4.02, 6.097, 10.977], [4.637, 6.05, 22.626], [2.911, 6.426, 17.428], [2.677, 5.869, 15.566], [6.076, 9.554, 21.1], [0.133, 2.543, 16.199], [3.114, 9.286, 17.863], [0.146, 7.848, 16.967], [7.602, 0.743, 18.478], [1.678, 7.843, 18.308], [9.46, 4.0, 15.279], [3.846, 1.221, 17.766], [9.284, 5.262, 17.901], [2.196, 6.052, 22.575], [0.826, 2.553, 21.094], [9.888, 9.552, 22.626], [4.961, 0.803, 20.808], [6.481, 5.87, 18.786], [5.162, 2.696, 17.299], [6.729, 4.036, 16.811], [10.21, 7.803, 20.812], [4.956, 9.853, 17.174], [4.962, 7.801, 20.813], [6.086, 4.327, 13.087], [10.212, 4.303, 20.81], [6.141, 6.199, 16.858], [2.196, 2.553, 22.568], [5.734, 8.12, 16.541], [8.742, 4.301, 22.203], [6.079, 2.552, 21.104], [7.847, 4.109, 18.55], [9.888, 6.052, 22.626], [9.861, 9.77, 16.153], [6.299, 2.569, 19.011], [4.962, 4.301, 20.812], [2.237, 0.8, 20.612], [1.026, 6.072, 19.078], [0.827, 6.053, 21.1], [2.196, 9.556, 22.573], [3.49, 4.3, 22.2], [7.447, 2.555, 22.582], [7.49, 4.298, 20.619], [6.36, 0.964, 16.921], [2.099, 4.463, 18.45], [9.722, 5.826, 16.083], [7.489, 0.808, 20.619], [8.817, 2.385, 18.073], [7.488, 7.802, 20.618], [4.637, 9.551, 22.624], [3.49, 0.8, 22.198], [1.265, 4.522, 16.549], [6.076, 6.051, 21.102], [0.762, 6.553, 14.701], [3.491, 7.801, 22.201], [7.446, 9.556, 22.573], [0.882, 9.574, 19.063], [2.24, 4.304, 20.614], [6.087, 9.808, 18.924], [8.741, 7.802, 22.202], [9.89, 2.551, 22.623], [10.21, 0.802, 20.808], [4.716, 5.446, 15.544], [3.925, 4.038, 17.98], [4.637, 2.55, 22.626], [1.286, 2.592, 18.758], [4.06, 3.56, 11.476], [2.075, 0.636, 18.46], [7.447, 6.053, 22.575], [1.238, 2.281, 14.7], [8.76, 9.772, 17.853], [2.239, 7.802, 20.618], [0.826, 9.552, 21.098], [8.742, 0.802, 22.203], [6.66, 1.401, 14.204], [10.445, 3.075, 13.586], [8.621, 8.152, 19.014], [7.296, 7.862, 11.779], [4.84, 4.303, 14.225], [7.781, 2.729, 15.52], [8.221, 0.529, 13.871], [7.202, 8.25, 15.184], [8.486, 9.458, 14.765], [0.621, 0.578, 12.009], [9.526, 1.565, 12.65], [9.203, 1.242, 15.402], [7.864, 6.554, 15.885], [2.061, 0.538, 15.071]]}, "structure_after_r2SCAN": {"cell_angstrom": [10.5, 10.5, 28.0], "elements": "Si O O O O O O O O O Si O Si O O Si Si Si O O O O Si O O O O O Si O O Si O O O Si Si O O O O O O O O Si O Si O O Si Si Si O Si Si Si Si O O Si O O Si O O O Si O O Si O O O Hf Hf Hf O O Hf Hf O O O O Hf O O O Hf O O Hf O O O Hf O O Hf Hf Hf O Hf O O O O Hf O Hf O O O Hf Hf O O O O Hf O Hf O Hf O O O O Hf O O O O O O O Hf O O O O Hf Hf O Li Li O Al Li Al Li O Li O O O Li", "tags": "10111111100010110000100100100100111111000100100010111111100011001100011121121111111122221112121212122121122122222111212221212212122211211121122211111111111111", "positions_angstrom": [[6.906, 4.414, 11.703], [1.604, 3.578, 8.783], [9.116, 1.482, 9.841], [10.192, 3.458, 10.868], [8.115, 5.453, 12.029], [8.047, 9.627, 9.898], [7.453, 10.567, 12.297], [3.23, 5.218, 13.358], [5.537, 9.528, 10.764], [5.848, 6.997, 9.146], [1.526, 3.075, 7.25], [8.261, 9.441, 5.519], [9.045, 2.33, 11.2], [1.726, 1.472, 7.185], [9.88, 7.321, 11.897], [0.682, 8.026, 11.334], [8.939, 3.014, 6.165], [4.393, 4.19, 7.192], [9.164, 0.213, 7.642], [5.529, 4.785, 6.134], [4.371, 1.355, 10.3], [5.599, 0.946, 6.348], [9.341, 0.075, 6.025], [4.389, 0.407, 15.126], [7.541, 5.536, 7.704], [2.897, 3.779, 6.587], [1.753, 8.111, 12.512], [0.413, 10.182, 5.763], [8.28, 0.438, 8.963], [0.783, 9.817, 14.297], [4.138, 5.215, 8.425], [7.196, 8.347, 6.151], [1.708, 4.872, 11.134], [6.137, 4.806, 10.326], [0.47, 9.592, 10.734], [5.017, 1.595, 14.248], [1.615, 9.156, 9.573], [2.862, 8.132, 14.862], [1.435, 9.415, 8.003], [3.192, 10.084, 6.114], [8.231, 4.339, 5.462], [4.609, 3.056, 15.003], [5.116, 2.912, 7.888], [6.744, 0.899, 8.678], [8.492, 6.744, 9.787], [7.1, 5.345, 6.144], [7.702, 2.66, 7.189], [7.386, 6.855, 8.647], [2.959, 9.692, 10.251], [7.171, 6.848, 5.464], [1.233, 3.501, 10.385], [4.983, 5.766, 9.709], [3.607, 2.163, 11.451], [7.598, 2.999, 11.381], [4.422, 10.285, 9.926], [8.422, 6.882, 11.392], [7.095, 9.489, 11.231], [1.708, 10.411, 6.746], [7.702, 8.119, 7.681], [9.097, 1.572, 5.374], [1.459, 8.365, 14.105], [0.874, 1.03, 16.613], [4.488, 10.1, 8.344], [6.295, 1.896, 7.486], [1.384, 7.565, 9.928], [4.047, 1.599, 12.891], [5.653, 8.899, 6.169], [4.717, 10.113, 6.734], [10.487, 3.394, 6.676], [1.985, 2.199, 11.101], [3.186, 5.091, 11.74], [3.984, 6.225, 10.905], [4.53, 6.503, 22.439], [2.828, 6.818, 17.287], [2.625, 6.256, 15.439], [5.969, 10.006, 20.913], [0.094, 2.946, 16.018], [3.06, 9.685, 17.73], [0.14, 8.307, 16.729], [7.566, 1.198, 18.301], [1.585, 8.276, 18.154], [9.412, 4.372, 15.053], [3.8, 1.607, 17.623], [9.236, 5.638, 17.666], [2.088, 6.505, 22.388], [0.718, 3.005, 20.907], [9.781, 10.004, 22.439], [4.854, 1.256, 20.621], [6.46, 6.355, 18.539], [5.083, 3.094, 17.154], [6.67, 4.427, 16.628], [10.103, 8.255, 20.625], [4.891, 10.226, 17.035], [4.855, 8.254, 20.626], [6.008, 4.452, 13.009], [10.104, 4.756, 20.623], [6.111, 6.562, 16.61], [2.088, 3.005, 22.381], [5.754, 8.516, 16.407], [8.634, 4.753, 22.016], [5.972, 3.004, 20.918], [7.786, 4.549, 18.373], [9.781, 6.504, 22.439], [9.832, 10.157, 16.037], [6.231, 3.013, 18.834], [4.854, 4.753, 20.625], [2.13, 1.252, 20.426], [0.921, 6.504, 18.886], [0.72, 6.506, 20.913], [2.088, 10.008, 22.386], [3.382, 4.752, 22.013], [7.339, 3.007, 22.395], [7.382, 4.75, 20.432], [6.286, 1.366, 16.778], [2.008, 4.9, 18.278], [9.66, 6.182, 15.85], [7.382, 1.26, 20.432], [8.761, 2.818, 17.932], [7.381, 8.254, 20.431], [4.529, 10.004, 22.437], [3.382, 1.253, 22.011], [1.201, 4.916, 16.357], [5.968, 6.503, 20.915], [0.718, 6.933, 14.561], [3.383, 8.253, 22.014], [7.339, 10.008, 22.386], [0.799, 10.026, 18.866], [2.132, 4.756, 20.427], [6.08, 10.156, 18.752], [8.634, 8.254, 22.015], [9.782, 3.003, 22.436], [10.103, 1.254, 20.621], [4.652, 5.809, 15.356], [3.832, 4.444, 17.784], [4.53, 3.002, 22.44], [1.2, 3.015, 18.533], [3.988, 3.722, 11.362], [2.005, 1.061, 18.282], [7.339, 6.506, 22.388], [1.189, 2.682, 14.51], [8.647, 10.19, 17.652], [2.132, 8.254, 20.431], [0.719, 10.005, 20.911], [8.635, 1.254, 22.016], [6.609, 1.725, 14.076], [10.4, 3.396, 13.371], [7.595, 8.725, 18.61], [7.317, 7.97, 11.812], [4.746, 4.584, 14.12], [7.72, 3.119, 15.323], [8.147, 0.83, 13.778], [7.155, 8.606, 14.955], [8.478, 9.793, 14.65], [0.337, 0.325, 12.484], [9.468, 1.647, 12.604], [9.133, 1.627, 15.286], [7.805, 6.899, 15.6], [2.054, 0.979, 14.874]]}, "run_times": ["melt and quench of 2 cells with the learned potential PET-MAD, 64 runs (158 atoms): 1,994 to 8,509 s each on 4 vCPUs (AMD EPYC, Intel Xeon).", "r²SCAN relaxation, 126 runs (158 atoms): 89 to 1,089 s each on 16 vCPUs (AMD EPYC, Intel Xeon).", "HSE06 single point, 4 runs (158 atoms): 384 to 628 s each on 16 vCPUs (AMD EPYC, Intel Xeon)."]}